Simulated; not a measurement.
{"formula": "BiMnPaO6", "space_group": "P312", "property": "Bader charges", "method": {"name": "r²SCAN+U (U = 1.7 eV on Mn), with Bader's analysis of the density", "program": "our DFT code", "known_error": "In our tests on over 100 crystals, our DFT code's and VASP's mean charges of an element differed by 0.01 e in the median, and by about 0.3 e at most, in perchlorates, where our DFT code's match a calculation with all the electrons."}, "notes": ["A Bader charge is not an oxidation state: in a salt it's usually smaller, and in an alloy it also counts how the atoms share the space.", "Our own script averages the atoms' charges, and gives any maximum of the density on a bond between two like atoms of a non-metal or metalloid to those atoms.", "The values leave out spin–orbit coupling.", "The remaining notes are on the crystal's structure and ground state.", "Few compounds of Pa have been made, so a missing competing phase is likelier than usual.", "In our tests on oxides, the gap in r²SCAN with a U missed measured ones by 0.5 eV on average, and was about as often too wide as too narrow.", "r²SCAN+U can choose the wrong magnetic order, or give one to a crystal that really has none."], "structure": {"cell": {"a": 5.382, "c": 4.759}, "sites": [["Bi", "1a", 0, 0, 0], ["Mn", "1c", "1/3", "2/3", 0], ["Pa", "1f", "2/3", "1/3", 0.5], ["O", "6l", 0.0258, 0.3891, 0.2346]], "relaxed_in": "r²SCAN+U (U = 1.7 eV on Mn)", "starting_structure": "a calculated one from the Alexandria database"}, "values": {"mean_charges_e": {"Bi": 1.99, "Mn": 2.0, "Pa": 3.0, "O": -1.16}, "mean_basin_volumes_Å3": {"Bi": 17.1, "Mn": 6.9, "Pa": 16.3, "O": 13.2}}, "ground_state": {"method": "r²SCAN+U", "program": "our DFT code", "energy_above_hull_meV_per_atom": 195, "magnetic_order": "antiferromagnetic"}, "run_times": {"this_property": ["Our DFT code, r²SCAN+U single point with Bader charges (18 atoms, 192 k-points, spin-polarised): 39 s on 16 vCPUs (Intel Xeon)."]}}